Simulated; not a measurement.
{"formula": "Nd2Mn3Cu9As7", "space_group": "P-6", "property": "orbital make-up of the electronic states", "method": {"name": "r²SCAN, with Löwdin's projections of the states", "program": "our DFT code", "known_error": "In our tests on 61 crystals, our DFT code and VASP agreed within 0.05 eV on a centre and 1 point on a share nine times in ten, but another choice of orbitals often changes a share by 10 to 60% of itself, and typically moves a centre by 0.1 eV, or by 0.3 for an early metal's d and 0.7 for a metal's p."}, "notes": ["Our DFT code projects the states on free atoms' orbitals, made orthogonal by Löwdin's method, and our own script averages over energy, so counts and shares are approximate.", "A shell's centre is the mean energy of the middle 80% of its filled states, over all its element's atoms, and its marks are the means around their 10% and 90% points. Its count includes its share of the bonds, so a formally empty shell has one too.", "Energies are from the Fermi level, and states are counted down to −12 eV, or −17 for Nd 5d, As 4s and As 4p. A shell may have gaps between its marks, so its centre is a mean and needn't be a level. Weight in a distant band can pull a mark far out, and the centre too.", "Densities of states are of both spins, and are converged to about 5%, except beside narrow peaks and in dips. Those at the Fermi level are averaged over about 0.1 eV, so beside a steep edge they take in its tail.", "The rest of the states lies in shells that aren't named, such as most elements' outer s, or in no orbital, as between the atoms. Most metals' empty p shells aren't projected on, so their neighbours' counts and shares take in part of that weight.", "The d shell of Nd is wide enough to take in part of the neighbours' states, so its weight in the filled states and at the Fermi level can be too high.", "The remaining notes are on the crystal's structure and ground state.", "Nd is calculated as trivalent, with its 4f electrons held in the core, so their moment and levels are left out. Its PAW file is pslibrary's, regenerated with an added f projector that was set by agreement with VASP.", "r²SCAN can give a metal moments that are too large, or that the real one lacks, and can choose the wrong order."], "caution": "The crystal's structure or ground state is in some doubt; see the notes after the results.", "structure": {"cell": {"a": 9.888, "c": 3.972}, "sites": [["Nd", "1a", 0, 0, 0], ["Nd", "1d", "1/3", "2/3", 0.5], ["Mn", "3j", 0.4465, 0.211, 0], ["Cu", "3j", 0.0889, 0.7104, 0], ["Cu", "3k", 0.0407, 0.2849, 0.5], ["Cu", "3k", 0.504, 0.4544, 0.5], ["As", "1f", "2/3", "1/3", 0.5], ["As", "3j", 0.0812, 0.4523, 0], ["As", "3k", 0.2484, 0.2112, 0.5]], "relaxed_in": "r²SCAN", "starting_structure": "a measured one from the Crystallography Open Database"}, "values": {"filled_shells": {"Nd 5d": {"electrons_per_atom": 2.3, "centre_eV": -3.7, "lower_mark_eV": null, "upper_mark_eV": -1.0}, "Mn 3d": {"electrons_per_atom": 5.5, "centre_eV": -3.73, "lower_mark_eV": -5.3, "upper_mark_eV": -1.8}, "Cu 3d": {"electrons_per_atom": 9.7, "centre_eV": -3.66, "lower_mark_eV": -5.0, "upper_mark_eV": -2.4}, "As 4s": {"electrons_per_atom": 1.6, "centre_eV": -12.26, "lower_mark_eV": -13.1, "upper_mark_eV": -6.9}, "As 4p": {"electrons_per_atom": 4.2, "centre_eV": -4.38, "lower_mark_eV": -6.9, "upper_mark_eV": -1.2}}, "states_at_the_fermi_level_per_eV_per_atom": 0.084, "mean_states_per_eV_per_atom_in_ranges_from_the_fermi_level": {"−1.5 to 0 eV": 0.3, "−0.3 to 0 eV": 0.093, "0 to 0.3 eV": 0.11, "0 to 1.5 eV": 0.42}, "shares_at_the_fermi_level_percent": {"As 4p": 33, "Nd 5d": 20, "Mn 3d": 18, "Cu 3d": 16, "As 4s": 2, "the rest": 11}, "states_at_the_fermi_level_per_eV_per_atom_of_its_element": {"Nd 5d": 0.18, "Mn 3d": 0.11, "Cu 3d": 0.031, "As 4s": 0.005, "As 4p": 0.083}}, "ground_state": {"method": "r²SCAN", "program": "our DFT code", "energy_above_hull_meV_per_atom": 32, "magnetic_order_without_4f_moments": "ferrimagnetic", "kind_of_order_is_decided_in_this_method": false}, "notes_on_the_results": {"notes": ["Part of Nd 5d lies far down, among the s bands, which pull its lower mark down to −9.8 eV, so that isn't given as a value.", "Within 1.5 eV of the Fermi level the density of states, per eV and atom and averaged over about 0.1 eV, is highest (0.80) at the upper end of that range. Within 1.5 eV of the Fermi level it is lowest (0.082) at −0.05 eV.", "The remaining notes are on the crystal's structure and ground state.", "The magnetic order is undecided, since the lowest states are too close to rank with confidence.", "A non-collinear magnetic order, of which none was calculated, is likely to be lower.", "In its magnetic order, a distortion shifts atoms by up to 0.03 Å, which is averaged out in the structure that is given."]}, "run_times": {"this_property": ["Our DFT code, r²SCAN single point with density of states (21 atoms, 144 k-points, 1,088-point k-mesh for the density of states, spin-polarised): 11 min on 16 vCPUs (Intel Xeon)."]}}